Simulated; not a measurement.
{"formula": "DyNi(SO4)(OH)3", "space_group": "Pnma", "property": "refractive index and optical absorption", "method": {"name": "r²SCAN+U by independent particles, moved to HSE06's gap, without excitons, local fields, phonons or spin–orbit coupling", "program": "our DFT code", "known_error": "We have no test on magnets or with 4f electrons held in the core, and in our tests on 54 other crystals with direct gaps over 1.2 eV, it missed the refractive index measured below the gap by 3% on average."}, "notes": ["In a magnet one shift for all transitions is crude, and those within an ion's own shell, which colour many such crystals, are missing. The 4f electrons of Dy are held in the core, so every transition from or to them is missing, and the real crystal can absorb light below these onsets.", "The onsets share the error of HSE06's gap. In our tests on 44 magnetic insulators of 3d metals, HSE06 missed the measured gap, mostly an edge of absorption, by 0.7 eV on average, and was usually too wide.", "The remaining notes are on the crystal's structure and ground state.", "Dy is calculated as trivalent, with its 4f electrons held in the core, so their moment and levels are left out. Its PAW file is pslibrary's, regenerated with an added f projector that was set by agreement with VASP.", "In our tests on oxides of divalent Mn or Ni, the gap in r²SCAN with a U was mostly too narrow, by up to 1.8 eV.", "r²SCAN+U can choose the wrong magnetic order, or give one to a crystal that really has none."], "caution": "The crystal's structure or ground state is in some doubt; see the notes after the results.", "structure": {"cell": {"a": 6.951, "b": 7.236, "c": 10.291}, "sites": [["Dy", "4c", 0.2395, 0.25, 0.197], ["Ni", "4a", 0, 0, 0], ["H", "4c", 0.2301, 0.25, 0.9256], ["H", "8d", 0.0231, 0.0486, 0.7623], ["S", "4c", 0.1199, 0.25, 0.5544], ["O", "4c", 0.0511, 0.25, 0.4171], ["O", "4c", 0.127, 0.25, 0.9896], ["O", "4c", 0.4595, 0.25, 0.8527], ["O", "8d", 0.0466, 0.5667, 0.8079], ["O", "8d", 0.2368, 0.0816, 0.5762]], "relaxed_in": "r²SCAN+U (U = 2.4 eV on Ni)", "starting_structure": "a measured one from the Crystallography Open Database"}, "values": {"refractive_index_at_long_wavelengths": 1.7, "electronic_permittivity": 2.88, "refractive_index_at_589_nm": 1.71, "refractive_index_at_589_nm_by_polarisation": {"along a": 1.72, "along b": 1.7, "along c": 1.71}, "birefringence_at_long_wavelengths": 0.019, "birefringence_at_589_nm": 0.02, "abbe_number": 67, "onset_of_direct_absorption_at_1_per_μm_eV": 5.81, "onset_above_band_gap_eV": 0.12, "onset_of_direct_absorption_at_10_per_μm_eV": 7.17, "direct_absorption_at_589_nm_per_μm": 0, "efficiency_of_an_ideal_solar_cell_0.5_μm_thick_by_direct_absorption_percent": 0.0}, "ground_state": {"method": "r²SCAN+U", "program": "our DFT code", "energy_above_hull_meV_per_atom": 0, "magnetic_order_without_4f_moments": "antiferromagnetic"}, "notes_on_the_results": {"notes": ["Every transition is moved up by 1.28 eV, which makes the least direct gap 5.70 eV, as in HSE06. That is also its band gap, to within 0.02 eV.", "The transition across r²SCAN+U's least direct gap, at Γ, is forbidden or nearly so: its Kane energy 2|p|²/m is under 0.01 eV. The first transition at that point whose mean Kane energy is 1 eV or more lies 2.39 eV higher.", "Some polarisation reaches 1 per μm at 5.78 eV, and at 6.70 eV all of them do, a spread of 0.93 eV. By axis, it is first reached at 5.78 eV along a, 5.79 eV along b and 6.58 eV along c. In between, the strongest absorption falls back to 0.00 per μm, at 5.98 eV.", "Up to 13 eV, the mean ε₂, smoothed by 0.1 eV, has peaks of 0.27 at 6.1 eV, 0.82 at 7.4 eV and 3.6 at 11.5 eV.", "The remaining notes are on the crystal's structure and ground state.", "Learned potentials relaxed some other structures of this formula and put them higher, and DFT didn't calculate them, so one may still be lower."]}, "run_times": {"this_property": ["Our DFT code, HSE06 single point with band energies (52 atoms, 18 k-points, bands at 6 k-points, spin-polarised): 13 min on 32 vCPUs (AMD EPYC).", "Our DFT code, r²SCAN+U single point with independent-particle optics (52 atoms, 90 k-points, 326 bands, k·p interpolation between the k-points, spin-polarised): 3.5 min on 16 vCPUs (AMD EPYC).", "Our DFT code, r²SCAN+U single point with independent-particle optics (52 atoms, 90 k-points, 1 k-point for the optics, 119 empty bands, spin-polarised): 2.6 min on 16 vCPUs (AMD EPYC).", "Together these used 8.3 vCPU-hours."]}}